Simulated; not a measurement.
{"formula": "CmS2", "space_group": "P2_1/c", "property": "electric field gradients and quadrupole couplings", "method": {"name": "r²SCAN", "program": "dft", "known_error": "In our tests on 74 crystals, none a known magnet or with a U, 83 quadrupole couplings lay typically 10% from the measured ones, but small ones can be far off, and in four salts with nearly degenerate d orbitals Fe's Mössbauer splittings were mostly 1.6 to 3 times too large."}, "notes": ["The gradients are for atoms at rest. Vzz is the tensor's principal value of largest size. A coupling is the size of eQVzz/h, for the isotope's tabulated quadrupole moment Q (Stone, IAEA, INDC(NDS)-0833, 2021). A site's number counts its element's sites in the structure's order.", "Spin–orbit coupling is left out, which can move the gradients at and beside Cm. In our tests it moved some heavy elements' by next to nothing, and Bi's in Bi₂Se₃ by over half.", "The gradients are those of the magnetic state, whose order, uneven filling of the orbitals or slight distortion can give a site a gradient or an asymmetry that the structure's symmetry forbids. Where it makes a site's atoms differ, the largest is given. An NQR line leaves out the hyperfine field of that order, which would split it.", "The remaining notes are on the crystal's structure and ground state.", "Nearly all the compounds of Cm from which the hull is built are copies of like elements' compounds, so a missing competing phase is likelier than usual.", "r²SCAN can choose the wrong magnetic order, or give one to a crystal that really has none."], "caution": "Some of these results are doubtful; see the notes after them.", "structure": {"cell": {"a": 8.022, "b": 3.997, "c": 7.984, "beta": 90.03}, "sites": [["Cm", "4e", 0.2243, 0.2085, 0.3692], ["S", "4e", 0.132, 0.7364, 0.1256], ["S", "4e", 0.4968, 0.6568, 0.3915]], "relaxed_in": "r²SCAN", "starting_structure": "a guess, made by putting other elements into another crystal's structure, with its cell estimated from like compounds, by learned potentials and a fit to DFT's volumes"}, "values": {"sites": {"Cm": {"Vzz_1e21_V_per_m2": null}, "S1": {"Vzz_1e21_V_per_m2": -2.85, "asymmetry": 0.74, "Vzz_axis": "towards a neighbouring Cm", "isotope": "33S", "quadrupole_coupling_size_MHz": 4.78, "highest_NQR_line_MHz": 2.6}, "S2": {"Vzz_1e21_V_per_m2": 23.0, "asymmetry": 0.2, "Vzz_axis": "towards a neighbouring S", "isotope": "33S", "quadrupole_coupling_size_MHz": 38.6, "highest_NQR_line_MHz": 19.4}}}, "ground_state": {"method": "r²SCAN", "program": "dft", "energy_above_hull_meV_per_atom": 2, "magnetic_order": "antiferromagnetic"}, "notes_on_the_results": {"notes": ["In 10²¹ V/m², Vzz comes out as −16.6 (asymmetry 0.82) at Cm. That isn't given as a value, since the f shell may be partly filled, and this calculation can't be relied on for which of its orbitals are filled.", "By Löwdin's projections, S1's p orbital along the axis of Vzz holds 1.60 electrons, and the two across it 1.55 each on average; S2's p orbital along the axis of Vzz holds 1.08 electrons, and the two across it 1.63 each on average. These counts move charge from anions to cations, so they compare only between sites with like neighbours, and to about 0.03 electron. In our tests such counts followed large changes of a gradient, but not always those of about 10%.", "Where the asymmetry is near 1, Vzz's sign and axis say little.", "The remaining notes are on the crystal's structure and ground state.", "At its size, the gap in r²SCAN is typically 20 to 40% too narrow, by our tests, and can be under half the real one."]}, "run_times": {"this_property": ["r²SCAN single point with electric field gradients (24 atoms, 96 k-points, spin-polarised): 49 s on 16 vCPUs (Intel Xeon).", "r²SCAN single point (24 atoms, 96 k-points, spin-polarised): 46 s on 16 vCPUs (AMD EPYC).", "Together these used 25 vCPU-minutes."]}}